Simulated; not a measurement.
{"formula": "ScCo2", "space_group": "Fd-3m", "property": "relaxed structure and ground state", "method": {"name": "RPBE", "program": "dft", "in_general": "The crystal is relaxed with density functional theory in a plane-wave PAW code, using RPBE, a GGA functional, with spin. DFT starts from a learned potential's guess (PET-MAD or PET-OMat) where that lies near the starting structure, and from the starting structure too where the guess goes far. A few collinear magnetic orders are tried wherever a moment survives, and the relaxation keeps the starting symmetry unless such an order lowers it. All this is at 0 K, for perfectly ordered crystals, without zero-point energy, spin–orbit coupling, a Hubbard U or long-range dispersion forces."}, "structure": {"origin_choice": 2, "cell": {"a": 6.97}, "sites": [["Sc", "8a", 0.125, 0.125, 0.125], ["Co", "16d", 0.5, 0.5, 0.5]], "relaxed_in": "RPBE", "starting_structure": "a measured one from the Crystallography Open Database", "before_relaxation": {"space_group": "Fd-3m", "origin_choice": 2, "cell": {"a": 6.89}, "sites": [["Sc", "8a", 0.125, 0.125, 0.125], ["Co", "16d", 0.5, 0.5, 0.5]]}}, "values": {"volume_Å3_per_atom": 14.11, "density_g_per_cm3": 6.39, "formation_energy_eV_per_atom": -0.33, "band_gap_eV": 0.0, "magnetic_order": "ferromagnetic", "net_spin_moment_μB_per_formula_unit": 1.89, "largest_atomic_spin_moment_μB": 1.24}, "measured": ["Measured at an unlisted temperature: a = 6.890 Å (Voprosy Teorii i Primeneniya Redkozem Metal., Akad. Nauk SSSR 1983, 153, 1964; COD 1524430). The relaxed volume is 3.5% larger."], "notes_on_the_results": {"notes": ["Relaxed ScCo₂: space group Fd-3m, 6 atoms in the primitive cell, 14.11 Å³ per atom, 6.39 g/cm³", "Neighbours: Sc has 12 Co at 2.89 Å and 4 Sc at 3.02 Å. Co has 6 Co at 2.46 Å and 6 Sc at 2.89 Å [icosahedron].", "Formation energy: −0.330 eV per atom, from hcp Sc (space group P6_3/mmc, ferromagnetic in RPBE, unlike the real metal) and ferromagnetic hcp Co (space group P6_3/mmc).", "Magnetism: ferromagnetic, with a net moment of 1.89 μB per formula unit (μ₀M = 0.521 T). The moments within atomic spheres, whose radii are about 0.4 of each atom's shortest bond and so grow with it, are Sc −0.29, Co 1.24 μB. The opposed moments on Sc are too small to count in the order's name, and over 0.5 μB they would make it ferrimagnetic.", "This is the lowest state found from six collinear starts. On the structure relaxed from parallel spins, rougher runs with fewer k-points give the states these energies in meV per Co, by the share of Co–Co pairs that are opposed: parallel, 0; none at 2.46 Å and half at 4.27 Å (1.1 μB on only 3/4 of the Co), +34; 1/3 at 2.46 Å and 2/3 at 4.27 Å (0.8 μB on Co), +48; no moments, +59. With each relaxed and with the full k-points, the best other state lies 29 meV per Co higher.", "Band gap (RPBE): none, so it is a metal. The density of states at the Fermi level, averaged over about 0.1 eV, is 1.00 per eV per atom. Its spin polarisation is 64%, in favour of the minority spin."]}, "run_times": {"this_calculation": ["RPBE single point, 9 runs: from 3 s (6 atoms, 7×7×7 k-mesh, light settings) to 25 s (12 atoms, 256 k-points, spin-polarised, light settings) on 4 vCPUs (Intel Xeon), summing to 92 s.", "RPBE relaxation (6 atoms, 8×8×8 k-mesh, spin-polarised, 6 steps): 9 s on 4 vCPUs (Intel Xeon).", "RPBE relaxation (12 atoms, 256 k-points, spin-polarised, 6 steps): 17 s on 16 vCPUs (AMD EPYC).", "RPBE single point, 2 runs (spin-polarised, light settings): 26 s (12 atoms, 216 k-points) and 29 s (6 atoms, 7×7×7 k-mesh) on 4 vCPUs (Intel Xeon).", "RPBE single point (6 atoms, 7×7×7 k-mesh, spin-polarised, light settings): 23 s on 16 vCPUs (Intel Xeon).", "RPBE single point with band energies (6 atoms, 1,024 k-points, bands at 96 k-points, spin-polarised): 8 s on 4 vCPUs (Intel Xeon).", "Together these used 22 vCPU-minutes."]}}